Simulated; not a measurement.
{"formula": "TlAgBeF4", "space_group": "P2_1/m", "property": "electric field gradients and quadrupole couplings", "method": {"name": "r²SCAN", "program": "dft", "known_error": "In our tests on 74 crystals, 83 quadrupole couplings of various elements lay typically 10% from the measured ones, and within 25% four times in five, though small ones can be far off."}, "notes": ["The gradients are for atoms at rest. Vzz is the tensor's principal value of largest size. A coupling is the size of eQVzz/h, for the isotope's tabulated quadrupole moment Q (Stone, IAEA, INDC(NDS)-0833, 2021). A site's number counts its element's sites in the structure's order.", "Spin–orbit coupling is left out, which can move the gradients at and beside Tl. In our tests it moved some heavy elements' by next to nothing, and Bi's in Bi₂Se₃ by over half.", "We haven't compared a gradient at Tl with measurement, so the known error doesn't cover it.", "The remaining notes are on the crystal's structure and ground state.", "r²SCAN puts Cu's and Ag's filled d levels too high, so such a compound's gap is typically 1 to 2 eV too narrow, and can close."], "caution": "Some of these results are doubtful; see the notes after them.", "structure": {"cell": {"a": 5.026, "b": 5.463, "c": 7.399, "beta": 98.52}, "sites": [["Tl", "2e", 0.2009, 0.25, 0.1125], ["Ag", "2e", 0.8602, 0.25, 0.4396], ["Be", "2e", 0.4486, 0.25, 0.7111], ["F", "2e", 0.3392, 0.25, 0.5031], ["F", "2e", 0.7605, 0.25, 0.7394], ["F", "4f", 0.3472, 0.0178, 0.8009]], "relaxed_in": "r²SCAN", "starting_structure": "a calculated one from the Alexandria database"}, "values": {"sites": {"Tl": {"Vzz_1e21_V_per_m2": -2.92, "asymmetry": 0.01}, "Ag": {"Vzz_1e21_V_per_m2": 6.02, "asymmetry": 0.76}, "Be": {"Vzz_1e21_V_per_m2": 0.033, "asymmetry": 0.4, "Vzz_axis": "at 63° to its shortest bond (to F)", "isotope": "9Be", "quadrupole_coupling_size_MHz": 0.043, "highest_NQR_line_MHz": 0.022}, "F1": {"Vzz_1e21_V_per_m2": -4.81, "asymmetry": 0.92}, "F2": {"Vzz_1e21_V_per_m2": -3.92, "asymmetry": 0.95}, "F3": {"Vzz_1e21_V_per_m2": 3.71, "asymmetry": 0.75}}}, "ground_state": {"method": "r²SCAN", "program": "dft", "energy_above_hull_meV_per_atom": 0, "magnetic_order": "none"}, "notes_on_the_results": {"notes": ["Where the asymmetry is near 1, Vzz's sign and axis say little."]}, "run_times": {"this_property": ["r²SCAN single point with electric field gradients (14 atoms, 192 k-points): 33 s on 4 vCPUs (Intel Xeon)."]}}